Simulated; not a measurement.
{"formula": "NiSO3·6H2O", "space_group": "R3", "property": "band gap", "method": {"name": "HSE06, without phonons or spin–orbit coupling", "program": "dft", "known_error": "In our tests on 44 magnetic insulators of 3d metals, HSE06 missed the measured gap, mostly an edge of absorption, by 0.7 eV on average, and was usually too wide."}, "notes": ["The least direct gap is taken within one spin.", "Excitations within a partly filled d shell can absorb light far below this gap.", "Coordinates of k are in the reciprocal axes of the conventional cell.", "The remaining notes are on the crystal's structure and ground state.", "r²SCAN+U+rVV10 can choose the wrong magnetic order, or give one to a crystal that really has none."], "caution": "The crystal's structure or ground state is in some doubt; see the notes after the results.", "values": {"band_gap_eV": 5.68, "gap_type": "indirect, but nearly direct", "valence_top_at": "zone-boundary point k = (0, 1, 0.5)", "conduction_bottom_at": "zone-boundary point k = (0.5, 0, 0.5)", "least_direct_gap_eV": 5.7, "least_direct_gap_at": "zone-boundary point k = (0, 1, 0.5)", "sizes_of_the_largest_moments_within_atomic_spheres_μB": {"Ni": 1.76}}, "structure": {"cell": {"a": 8.67, "c": 9.063}, "sites": [["Ni", "3a", 0, 0, 0.0043], ["H", "9b", 0.0152, 0.5972, 0.7837], ["H", "9b", 0.0262, 0.8435, 0.2471], ["H", "9b", 0.0399, 0.4832, 0.5073], ["H", "9b", 0.134, 0.3665, 0.5042], ["S", "3a", 0, 0, 0.4996], ["O", "9b", 0.0008, 0.2023, 0.8882], ["O", "9b", 0.0525, 0.8715, 0.4276], ["O", "9b", 0.1431, 0.6701, 0.8088]], "relaxed_in": "r²SCAN+U+rVV10 (U = 2.4 eV on Ni)", "starting_structure": "a calculated one from the Open Quantum Materials Database"}, "ground_state": {"method": "r²SCAN+U+rVV10", "program": "dft", "energy_above_hull_meV_per_atom": 28, "band_gap_eV": 4.46, "magnetic_order": "ferromagnetic", "kind_of_order_is_decided_in_this_method": false}, "notes_on_the_results": {"notes": ["Both edges belong to the minority spin.", "The remaining notes are on the crystal's structure and ground state.", "The magnetic order is undecided, since the lowest states are too close to rank with confidence."]}, "run_times": {"this_property": ["HSE06 single point with band energies (23 atoms, 32 k-points, bands at 1 k-point, spin-polarised): 26 s on 16 vCPUs (AMD EPYC)."]}}